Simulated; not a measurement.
{"material": "amorphous Y₀.₈Pr₀.₂O₁.₅ on monolayer MoS₂", "family": "amorphous insulators on monolayer channels", "design": {"channel": "MoS2", "host": "Y", "guest": "Pr", "share": 0.2, "nitrogen": 0}, "what": "one periodic stack of partly crystallised Y₀.₈Pr₀.₂O₁.₅ and monolayer MoS₂, with two interfaces", "formula": "Mo12Pr9Y35H8O70S24", "method": "A stack is periodic, with one perfect trigonal prismatic sheet of 12 formula units between the two faces of a film of the insulator. The film was melted and quenched alone by the learned potential PET-MAD, with every mass set to 25 u, and four hydrogens on each face, which extra anions balance (two H₂O in an oxide). Restraints kept it within 21 Å, the anions apart, and each hydrogen on an anion near its face. That potential, with D3's dispersion, laid the sheet on the film and set the stack's height. Then r²SCAN+rVV10 relaxed its atoms for up to about eight steps at Γ, and r²SCAN at one other k-point lined up the sheet and the film's middle by the potentials at their atoms. The insulator's edges are medians over 6 cells of the glass alone, which PET-MAD quenched and r²SCAN relaxed. They are from PBE0 with 1/ε∞ of exact exchange, in one snapshot of PET-MAD's zero-point and 300 K vibrations. The sheet is cut from the 2H crystal, as r²SCAN+rVV10 relaxes that. Its edges are the free sheet's in HSE06, each moved as spin–orbit coupling moves r²SCAN's. The code is our DFT code, but for the crystal, the spin–orbit shifts and the glass's ε∞, which are VASP's.", "check_against_measurements": {"summary": "This method failed its check, against 20 barriers for holes by photoemission on MoS₂ and WS₂ of one or more layers. A change of insulator was 1.31 eV off (root mean square), where 0.5 was allowed and predicting no change gives 1.28. The values were 1.0 eV off, and the worst, one each of TiO₂ and ZnO, 2.5 eV. Three changes of channel on silica were 0.95 eV off, against 0.57. Six conduction edges by internal photoemission were from 0.4 eV too low to 1.4 eV too high. These figures are from before hydrogen was tethered to the anions in the melt. The channel's gap, which the barrier for electrons subtracts, is unchecked, as are the density, the permittivity and the bonds.", "properties": {}}, "known_limit": "Where our DFT code holds a lanthanide's 4f shell in the core, it uses pslibrary's PAW files with an added f projector. That projector was set by agreement with VASP, so a repeat in VASP isn't wholly independent.", "caveats": ["The barriers rest on the dipoles of the film's faces, which the potential and the assumed amount of hydrogen set, and the standard errors leave that out. The potential feels no long-range field, and nothing keeps a film unpolarised. So a stack's barriers are for the film's middle, between faces whose own can differ by 2 eV. An insulator that is grown on a sheet may meet it quite differently, and its screening of the sheet's gap isn't included.", "A stack has a gap if r²SCAN gives it over 0.3 eV at its one k-point. The others are averaged in, and the mean is unsound if they are the majority.", "The learned potential treated Pr as La. DFT has Pr with its 4f shell in the core, so the edges leave out any 4f levels.", "By our own rule, a cell is partly crystallised if its cations' strongest Bragg peak is over half a perfect crystal's. Glassy ones have 0.15 to 0.4 of it, and some lie between.", "The hybrid's gaps of these glasses can miss those of real films by about 2 eV either way. Silica's is 9.9 eV against a measured 8.9 (Afanas'ev and Stesmans, 2000).", "The quick quench leaves defects in some films, such as molecules of water, or silicon with under four anions."], "this_stack": {"electron_barrier_ev": 3.616, "hole_barrier_ev": -0.275, "r2scan_gap_at_one_k_point_ev": 0.794}, "mean_of_all_stacks": {"electron_barrier_ev": 3.466, "hole_barrier_ev": -0.124, "percent_with_a_gap": 100.0}, "partly_crystallised": true, "strongest_bragg_peak_of_the_cations": 0.622, "closest_pair_across_without_hydrogen": {"atoms": "S–O", "angstrom": 2.96}, "hydrogens_on_no_anion": 0, "oxygens_with_two_or_more_hydrogens": 0, "quench_ps": 14.7, "structure_from_learned_potential": {"lattice_angstrom": [[11.0, 0.0, 0.0], [-5.5, 9.526, 0.0], [0.0, 0.0, 24.976]], "sites_fractional": [["Mo", 0.1433, 0.6611, 0.0523], ["S", 0.8112, 0.3257, 0.9903], ["S", 0.8117, 0.3268, 0.1145], ["Mo", 0.3113, 0.9923, 0.0538], ["S", 0.9771, 0.6605, 0.9896], ["S", 0.9754, 0.6584, 0.1146], ["Mo", 0.1437, 0.1598, 0.0525], ["S", 0.8101, 0.8262, 0.9904], ["S", 0.8079, 0.825, 0.1139], ["Mo", 0.3099, 0.4935, 0.051], ["S", 0.9769, 0.1587, 0.9902], ["S", 0.9773, 0.1598, 0.1148], ["Mo", 0.4748, 0.826, 0.0529], ["S", 0.1427, 0.4942, 0.9895], ["S", 0.1435, 0.4934, 0.1132], ["Mo", 0.4764, 0.3256, 0.0525], ["S", 0.1457, 0.9928, 0.9916], ["S", 0.1428, 0.9927, 0.1151], ["Mo", 0.6423, 0.6586, 0.0518], ["S", 0.31, 0.3252, 0.9894], ["S", 0.3091, 0.3283, 0.1136], ["Mo", 0.8094, 0.9927, 0.0526], ["S", 0.477, 0.6613, 0.9896], ["S", 0.4755, 0.6594, 0.1135], ["Mo", 0.6438, 0.1595, 0.0531], ["S", 0.3103, 0.8279, 0.9905], ["S", 0.3094, 0.8253, 0.1159], ["Mo", 0.8111, 0.4931, 0.0518], ["S", 0.4765, 0.1586, 0.9911], ["S", 0.4791, 0.1612, 0.1155], ["Mo", 0.9762, 0.8249, 0.0528], ["S", 0.6426, 0.4913, 0.9897], ["S", 0.6443, 0.4923, 0.1143], ["Mo", 0.9776, 0.326, 0.0523], ["S", 0.6407, 0.9921, 0.9918], ["S", 0.643, 0.9926, 0.1152], ["O", 0.4712, 0.874, 0.6838], ["O", 0.5164, 0.3265, 0.4662], ["O", 0.2456, 0.8151, 0.4328], ["O", 0.711, 0.2283, 0.477], ["O", 0.2155, 0.5332, 0.2363], ["Pr", 0.6381, 0.4865, 0.6431], ["Y", 0.7842, 0.125, 0.4194], ["O", 0.6204, 0.8841, 0.5867], ["O", 0.9589, 0.1434, 0.8096], ["O", 0.1883, 0.8523, 0.5823], ["O", 0.318, 0.3959, 0.3181], ["O", 0.352, 0.3174, 0.7969], ["O", 0.7521, 0.3648, 0.5905], ["Y", 0.9116, 0.229, 0.7373], ["O", 0.8465, 0.097, 0.6591], ["Y", 0.1325, 0.465, 0.5273], ["O", 0.1288, 0.3781, 0.8693], ["Y", 0.515, 0.0099, 0.329], ["Y", 0.0512, 0.1615, 0.6183], ["Pr", 0.3779, 0.8029, 0.5906], ["O", 0.9751, 0.299, 0.5772], ["O", 0.7638, 0.776, 0.3275], ["O", 0.3354, 0.2014, 0.2264], ["O", 0.4768, 0.5089, 0.224], ["O", 0.9097, 0.3765, 0.8094], ["Y", 0.2023, 0.9128, 0.8254], ["O", 0.0466, 0.6871, 0.8071], ["O", 0.6669, 0.7582, 0.7469], ["Y", 0.1865, 0.9394, 0.376], ["O", 0.4196, 0.1273, 0.3799], ["O", 0.1106, 0.0161, 0.3125], ["Y", 0.2364, 0.332, 0.2412], ["O", 0.1356, 0.2699, 0.6963], ["Pr", 0.8608, 0.5262, 0.7617], ["O", 0.06, 0.4701, 0.7205], ["O", 0.4238, 0.0882, 0.7682], ["Pr", 0.4071, 0.7334, 0.4242], ["O", 0.476, 0.0407, 0.5526], ["Pr", 0.0653, 0.1032, 0.4823], ["O", 0.2472, 0.0425, 0.4923], ["O", 0.5526, 0.9768, 0.4157], ["Y", 0.9872, 0.8133, 0.6239], ["O", 0.0802, 0.7376, 0.2348], ["O", 0.7744, 0.5222, 0.4113], ["O", 0.5954, 0.5232, 0.5594], ["O", 0.9957, 0.8637, 0.4348], ["O", 0.9009, 0.6088, 0.6671], ["O", 0.6136, 0.2095, 0.2814], ["Y", 0.8405, 0.2774, 0.2885], ["O", 0.0188, 0.927, 0.8719], ["Y", 0.9107, 0.0106, 0.3113], ["Y", 0.8803, 0.6754, 0.2783], ["O", 0.449, 0.4671, 0.6936], ["Y", 0.5551, 0.3697, 0.3781], ["O", 0.3125, 0.1155, 0.8743], ["Y", 0.0986, 0.8019, 0.5005], ["O", 0.346, 0.6446, 0.5134], ["Pr", 0.4291, 0.4672, 0.4967], ["O", 0.4455, 0.7692, 0.3221], ["O", 0.7809, 0.0061, 0.8847], ["O", 0.9337, 0.8925, 0.2339], ["Y", 0.505, 0.2435, 0.8327], ["Y", 0.9457, 0.4471, 0.6403], ["Y", 0.4873, 0.833, 0.7808], ["O", 0.32, 0.7954, 0.8321], ["O", 0.1485, 0.0353, 0.6511], ["O", 0.2397, 0.262, 0.56], ["Y", 0.8934, 0.2437, 0.872], ["Y", 0.1709, 0.1942, 0.8456], ["Y", 0.1835, 0.9701, 0.2404], ["O", 0.8227, 0.0408, 0.4931], ["O", 0.7429, 0.0687, 0.3245], ["O", 0.6422, 0.4889, 0.2992], ["Pr", 0.8346, 0.9043, 0.8119], ["O", 0.1887, 0.5612, 0.6135], ["Y", 0.2583, 0.4956, 0.6876], ["Y", 0.2133, 0.6929, 0.2931], ["O", 0.69, 0.0293, 0.7549], ["Y", 0.5636, 0.1133, 0.703], ["Y", 0.5646, 0.3415, 0.2335], ["O", 0.6318, 0.7196, 0.4726], ["O", 0.3009, 0.919, 0.2989], ["O", 0.5748, 0.7297, 0.8423], ["O", 0.4504, 0.2013, 0.6563], ["O", 0.0175, 0.5574, 0.4903], ["O", 0.761, 0.7536, 0.6343], ["Y", 0.7692, 0.7193, 0.4115], ["Y", 0.5092, 0.5417, 0.7779], ["Y", 0.5189, 0.6116, 0.3095], ["O", 0.5188, 0.5472, 0.3925], ["O", 0.8326, 0.4598, 0.2368], ["Y", 0.6842, 0.8821, 0.674], ["Y", 0.1338, 0.3434, 0.3689], ["Pr", 0.7316, 0.1306, 0.56], ["O", 0.1889, 0.5664, 0.3688], ["O", 0.6462, 0.4584, 0.7993], ["Y", 0.156, 0.5592, 0.815], ["O", 0.0211, 0.2372, 0.2785], ["Pr", 0.7527, 0.4585, 0.51], ["Y", 0.9963, 0.5541, 0.4027], ["Y", 0.3094, 0.0968, 0.5841], ["O", 0.341, 0.6038, 0.7643], ["O", 0.029, 0.7051, 0.3409], ["O", 0.7697, 0.3088, 0.7024], ["O", 0.9749, 0.9748, 0.5641], ["O", 0.1788, 0.3598, 0.4574], ["O", 0.98, 0.1186, 0.3918], ["Y", 0.7484, 0.805, 0.5466], ["Y", 0.4653, 0.0972, 0.4652], ["O", 0.1257, 0.0301, 0.777], ["O", 0.8919, 0.7006, 0.5421], ["Y", 0.2789, 0.1799, 0.7186], ["O", 0.6614, 0.2031, 0.8778], ["O", 0.9101, 0.3411, 0.3698], ["H", 0.8895, 0.8791, 0.1993], ["H", 0.4814, 0.5616, 0.1925], ["H", 0.1917, 0.5523, 0.2013], ["H", 0.9042, 0.5041, 0.2095], ["H", 0.6108, 0.1222, 0.9004], ["H", 0.7092, 0.9486, 0.9098], ["H", 0.5364, 0.7177, 0.8778], ["H", 0.998, 0.8987, 0.9086]]}, "structure_after_r2scan": {"lattice_angstrom": [[11.0, 0.0, 0.0], [-5.5, 9.526, 0.0], [0.0, 0.0, 24.976]], "sites_fractional": [["Mo", 0.1386, 0.6727, 0.0509], ["S", 0.8066, 0.3384, 0.9878], ["S", 0.8077, 0.3392, 0.1128], ["Mo", 0.3073, 0.0061, 0.0521], ["S", 0.9731, 0.6732, 0.9876], ["S", 0.9715, 0.6707, 0.1135], ["Mo", 0.1396, 0.1718, 0.0509], ["S", 0.8054, 0.8381, 0.9886], ["S", 0.8041, 0.8372, 0.1132], ["Mo", 0.3049, 0.5049, 0.0497], ["S", 0.9723, 0.1702, 0.9882], ["S", 0.9731, 0.1726, 0.1134], ["Mo", 0.4712, 0.8384, 0.0516], ["S", 0.1393, 0.5066, 0.987], ["S", 0.1386, 0.5053, 0.112], ["Mo", 0.4719, 0.3375, 0.051], ["S", 0.1417, 0.0052, 0.9892], ["S", 0.1389, 0.0048, 0.1142], ["Mo", 0.6384, 0.6706, 0.0509], ["S", 0.3055, 0.3375, 0.9874], ["S", 0.3045, 0.3394, 0.113], ["Mo", 0.8055, 0.0048, 0.0512], ["S", 0.4729, 0.6731, 0.988], ["S", 0.4709, 0.6705, 0.1129], ["Mo", 0.6395, 0.1723, 0.0511], ["S", 0.3062, 0.8403, 0.9886], ["S", 0.3047, 0.8375, 0.1145], ["Mo", 0.8071, 0.5055, 0.0501], ["S", 0.472, 0.171, 0.9885], ["S", 0.4755, 0.1739, 0.1144], ["Mo", 0.9723, 0.838, 0.0513], ["S", 0.6384, 0.5042, 0.988], ["S", 0.6408, 0.5038, 0.1133], ["Mo", 0.9738, 0.339, 0.0501], ["S", 0.6372, 0.0043, 0.9897], ["S", 0.6391, 0.0055, 0.1141], ["O", 0.4731, 0.8717, 0.6836], ["O", 0.5207, 0.3238, 0.4674], ["O", 0.2276, 0.7904, 0.4309], ["O", 0.7144, 0.2245, 0.4784], ["O", 0.2166, 0.528, 0.2356], ["Pr", 0.6414, 0.4868, 0.6431], ["Y", 0.7868, 0.12, 0.4218], ["O", 0.6225, 0.8808, 0.5873], ["O", 0.9658, 0.1458, 0.8101], ["O", 0.1911, 0.8506, 0.5828], ["O", 0.3187, 0.3893, 0.3182], ["O", 0.3569, 0.3144, 0.7969], ["O", 0.7471, 0.356, 0.5939], ["Y", 0.9144, 0.2253, 0.737], ["O", 0.8405, 0.0953, 0.657], ["Y", 0.1356, 0.4613, 0.5288], ["O", 0.128, 0.3737, 0.8748], ["Y", 0.518, 0.0057, 0.3306], ["Y", 0.0486, 0.1567, 0.6173], ["Pr", 0.3804, 0.8002, 0.5902], ["O", 0.9766, 0.2981, 0.5784], ["O", 0.7648, 0.7695, 0.3279], ["O", 0.3348, 0.1962, 0.2239], ["O", 0.4799, 0.5066, 0.2241], ["O", 0.915, 0.3749, 0.8104], ["Y", 0.1994, 0.9056, 0.8257], ["O", 0.049, 0.6835, 0.8071], ["O", 0.6817, 0.7451, 0.7445], ["Y", 0.1904, 0.9366, 0.3798], ["O", 0.4287, 0.1255, 0.3806], ["O", 0.1119, 0.009, 0.3146], ["Y", 0.2364, 0.3275, 0.2428], ["O", 0.1318, 0.2676, 0.6953], ["Pr", 0.8608, 0.5201, 0.7613], ["O", 0.0595, 0.4678, 0.721], ["O", 0.4407, 0.0696, 0.7702], ["Pr", 0.4048, 0.7273, 0.4244], ["O", 0.4782, 0.0405, 0.555], ["Pr", 0.0705, 0.1008, 0.4827], ["O", 0.2496, 0.0346, 0.4892], ["O", 0.5517, 0.9701, 0.4178], ["Y", 0.9891, 0.8096, 0.625], ["O", 0.0838, 0.7325, 0.2336], ["O", 0.7797, 0.5222, 0.4134], ["O", 0.5982, 0.5205, 0.5592], ["O", 0.9953, 0.8603, 0.4359], ["O", 0.8963, 0.6016, 0.6688], ["O", 0.616, 0.1998, 0.2787], ["Y", 0.8442, 0.2738, 0.2908], ["O", 0.0155, 0.927, 0.8693], ["Y", 0.9126, 0.0062, 0.3132], ["Y", 0.8824, 0.6715, 0.2799], ["O", 0.4443, 0.4603, 0.6941], ["Y", 0.5613, 0.3675, 0.3809], ["O", 0.3161, 0.1116, 0.8753], ["Y", 0.0961, 0.7954, 0.5022], ["O", 0.3479, 0.6427, 0.5141], ["Pr", 0.4347, 0.4684, 0.4955], ["O", 0.448, 0.7647, 0.3229], ["O", 0.7808, 0.0015, 0.8901], ["O", 0.9375, 0.8888, 0.2344], ["Y", 0.5076, 0.2371, 0.8299], ["Y", 0.9446, 0.4424, 0.6404], ["Y", 0.477, 0.8388, 0.7781], ["O", 0.3186, 0.7894, 0.8361], ["O", 0.1495, 0.0354, 0.651], ["O", 0.2364, 0.2564, 0.5587], ["Y", 0.8951, 0.2394, 0.8714], ["Y", 0.174, 0.1883, 0.8445], ["Y", 0.1869, 0.9662, 0.2435], ["O", 0.8274, 0.0375, 0.4953], ["O", 0.7466, 0.0666, 0.3274], ["O", 0.642, 0.4818, 0.3009], ["Pr", 0.8224, 0.9042, 0.811], ["O", 0.1905, 0.5617, 0.6141], ["Y", 0.2578, 0.4959, 0.6877], ["Y", 0.2164, 0.688, 0.2947], ["O", 0.7023, 0.0118, 0.757], ["Y", 0.5654, 0.1134, 0.6981], ["Y", 0.5659, 0.3357, 0.2361], ["O", 0.6316, 0.7159, 0.4725], ["O", 0.3022, 0.914, 0.3011], ["O", 0.5736, 0.7377, 0.8393], ["O", 0.4499, 0.2001, 0.6575], ["O", 0.0148, 0.5489, 0.4931], ["O", 0.7657, 0.7538, 0.6333], ["Y", 0.772, 0.7171, 0.413], ["Y", 0.5126, 0.5422, 0.7769], ["Y", 0.5206, 0.6068, 0.3111], ["O", 0.5156, 0.5402, 0.394], ["O", 0.835, 0.4578, 0.2376], ["Y", 0.6861, 0.8764, 0.6747], ["Y", 0.1365, 0.3393, 0.3711], ["Pr", 0.7336, 0.126, 0.5616], ["O", 0.1929, 0.5606, 0.3687], ["O", 0.6461, 0.4524, 0.799], ["Y", 0.1559, 0.5574, 0.8157], ["O", 0.0208, 0.2306, 0.2782], ["Pr", 0.7543, 0.4541, 0.5118], ["Y", 0.0043, 0.5551, 0.405], ["Y", 0.3082, 0.0931, 0.5837], ["O", 0.3424, 0.6055, 0.7641], ["O", 0.0307, 0.6983, 0.3403], ["O", 0.7698, 0.3032, 0.7053], ["O", 0.9826, 0.9693, 0.5634], ["O", 0.1829, 0.357, 0.4582], ["O", 0.9829, 0.1141, 0.3928], ["Y", 0.7521, 0.8046, 0.5464], ["Y", 0.4741, 0.0987, 0.4674], ["O", 0.1421, 0.0354, 0.7767], ["O", 0.8926, 0.6946, 0.5437], ["Y", 0.2803, 0.1879, 0.716], ["O", 0.6618, 0.2004, 0.88], ["O", 0.9158, 0.3385, 0.3716], ["H", 0.8923, 0.8754, 0.2001], ["H", 0.4804, 0.5638, 0.1948], ["H", 0.1856, 0.5476, 0.2023], ["H", 0.9146, 0.5085, 0.2139], ["H", 0.6041, 0.1138, 0.8989], ["H", 0.6837, 0.9465, 0.8998], ["H", 0.5259, 0.723, 0.8731], ["H", 0.9879, 0.898, 0.9057]]}, "definitions": "The barrier for holes is the channel's valence edge less the insulator's, and that for electrons is the insulator's conduction edge less the channel's. By our own rule, the glass's valence edge passes over one filled level for every 20 anions, which in oxides usually puts it 0.2 to 0.7 eV under the highest, and with nitrogen can put it further. Its conduction edge passes over up to as many empty levels that are spread over fewer than ten atoms.", "run_times": ["r²SCAN and HSE06 on the channel in our DFT code, 2 runs (3 to 12 atoms): 8 to 30 s each on 16 vCPUs (AMD EPYC, Intel Xeon).", "melt, quench and vibrations of the glass with PET-MAD, 6 runs (100 atoms): 2,038 to 2,684 s each on 4 vCPUs (AMD EPYC).", "r²SCAN relaxation of the glass in our DFT code, 6 runs (100 atoms): 202 to 702 s each on 16 vCPUs (AMD EPYC).", "levels of the glass in our DFT code, once with HSE06 and twice with dielectric-dependent PBE0, 6 runs (100 atoms): 234 to 413 s each on 16 vCPUs (AMD EPYC, Intel Xeon).", "melt and quench of the film with PET-MAD, 16 runs (122 atoms): 1,255 to 2,001 s each on 4 vCPUs (AMD EPYC).", "relaxation of the sheet on the film with PET-MAD and D3, 16 runs (158 atoms): 314 to 650 s each on 4 vCPUs (AMD EPYC, Intel Xeon).", "r²SCAN+rVV10 relaxation of the stack in our DFT code, 15 runs (158 atoms): 95 to 262 s each on 16 vCPUs (AMD EPYC, Intel Xeon).", "r²SCAN+rVV10 relaxation of the stack in our DFT code, with no result as it stopped with an error, 2 runs: 25 to 27 s each on 16 vCPUs (AMD EPYC)."]}